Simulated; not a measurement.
{"formula": "Y2ZnO4", "space_group": "C2/m", "property": "point defect", "of": {"defect": "N on O's site", "site": ["O", "4i", 0.2548, 0, 0.3677]}, "method": {"name": "HSE06 supercell at one k-point, with the atoms held where r²SCAN left them after a search in PBEsol, and corrected for its size", "program": "VASP 6.6.1, with our DFT code for the band gap and the permittivities, and pydefect 0.10.1 for the correction"}, "notes": ["Only the nearest neighbours are listed, so longer bonds may be left out.", "The remaining notes are on the crystal's structure and ground state.", "The gap in r²SCAN is typically 20 to 30% too narrow, by our tests."], "caution": "Some of these results are doubtful; see the notes after them.", "structure": {"cell": {"a": 13.357, "b": 3.541, "c": 9.724, "beta": 121.08}, "sites": [["Y", "4i", 0.1132, 0, 0.4517], ["Y", "4i", 0.3433, 0, 0.1874], ["Zn", "4i", 0.349, 0, 0.7898], ["O", "4i", 0.0809, 0, 0.6544], ["O", "4i", 0.2548, 0, 0.3677], ["O", "4i", 0.298, 0, 0.9326], ["O", "4i", 0.4546, 0, 0.7211]], "relaxed_in": "r²SCAN", "starting_structure": "a guess, made by putting other elements into another crystal's structure, and relaxing or resizing it with learned potentials"}, "values": {"host_band_gap_eV": 4.63, "stable_charges": null, "transition_levels": [{"charges": "+3/+2", "above_valence_band_eV": 0.07, "below_conduction_band_eV": 4.56}, {"charges": "+2/+1", "above_valence_band_eV": null, "below_conduction_band_eV": null}, {"charges": "+1/0", "above_valence_band_eV": null, "below_conduction_band_eV": null}, {"charges": "0/-1", "above_valence_band_eV": 1.65, "below_conduction_band_eV": 2.98}]}, "ground_state": {"method": "r²SCAN", "program": "our DFT code", "energy_above_hull_meV_per_atom": 63, "magnetic_order": "none"}, "notes_on_the_results": {"notes": ["Charges from +3 to −1 were calculated, in a supercell of 70 atoms whose images lie 9.7 Å apart. There, at one mean-value k-point, away from Γ, VASP relaxed 24 defect structures with PBEsol, and then, with r²SCAN, the best at each charge that the defect held. A relaxation stops, often at its first step in the second functional, once it is predicted to gain under 4 meV more in the first or 8 meV in the second, and that gain is counted. One that runs out of steps may have up to 50 meV left. The size correction (after Kumagai and Oba) uses a static permittivity of 11 to 25 by axis. Of three sites it is on the one that is lowest at a charge of −1, by 0.44 and 1.20 eV in PBEsol. Its other charges were started only there, and on another site its levels may differ. Of the four sites that O has, only three were calculated.", "VASP then ran HSE06 on five of the defect's structures and on the perfect cell, with the atoms held. Those are the states that were stable in r²SCAN or might become so, and the hybrid hasn't tested any other charge. The valence-band top is the perfect cell's highest level, moved by r²SCAN's step from its k-point to the true top, and the gap of 4.6 eV is HSE06's by our DFT code.", "The study in r²SCAN has these doubts. The closed shell at a charge of +1 came out unstable beside a stable open one, from whose structure it wasn't started. So a lower form or spin of it may have been missed, and its energy and levels aren't settled. The hybrid ran only on its structures, so a level beside a charge of +1 isn't settled here either.", "As the Fermi level rises through the gap, the defect's charge seems to go from +3 to +2, then +1, then 0, then −1. (+3/+2) lies 0.07 eV above the valence-band top and 4.56 eV below the conduction-band bottom. (+2/+1) isn't settled, and came out 1.43 eV above the valence-band top and 3.20 eV below the conduction-band bottom. (+1/0) isn't settled, and came out 1.50 eV above the valence-band top and 3.13 eV below the conduction-band bottom. (0/−1) lies 1.65 eV above the valence-band top and 2.98 eV below the conduction-band bottom.", "Counting from the valence-band top, the study from r²SCAN's energies, in the same gap, has (+3/+2) at 0.25 eV; (+2/0) at 1.35 eV; (0/−1) at 1.73 eV. Not all of that study's levels are settled.", "At a charge of −1, it has 2 Zn at 2.07 Å and 4 Y at 2.44 to 2.51 Å, where O had 2 Zn at 2.28 Å and 4 Y at 2.42 to 2.57 Å. At a charge of 0, with one unpaired electron and 71% of the atoms' spin on one N, it has 2 Zn at 2.10 Å and 4 Y at 2.51 to 2.64 Å, where O had 2 Zn at 2.28 Å and 4 Y at 2.42 to 2.57 Å. At a charge of +1, it has 1 O at 1.52 Å, 2 Zn at 2.09 to 2.30 Å and 3 Y at 2.45 to 2.58 Å, where O had 2 Zn at 2.28 Å and 4 Y at 2.42 to 2.57 Å (of which 1 Y is now 2.68 Å away), and one O atom has moved 1.7 Å towards the defect's site. At a charge of +2, with one unpaired electron and 79% of the atoms' spin on one N and one O, it has 1 O at 1.39 Å, 1 Zn at 2.25 Å and 4 Y at 2.56 to 2.68 Å, where O had 2 Zn at 2.28 Å and 4 Y at 2.42 to 2.57 Å (of which 1 Zn is now 2.60 Å away), and one O atom has moved 1.6 Å towards the defect's site. At a charge of +3, it has 1 O at 1.31 Å, 2 Zn at 2.19 to 2.48 Å and 2 Y at 2.50 to 2.67 Å, where O had 2 Zn at 2.28 Å and 4 Y at 2.42 to 2.57 Å (of which 2 Y are now 2.86 to 2.94 Å away), and lies 0.3 Å off the site, and one O atom has moved 1.9 Å towards the defect's site.", "At a charge of +3, HSE06 leaves a force of 1.8 eV/Å, net of any in the perfect cell, on an atom, so that state might gain up to some tenths of an eV by relaxing.", "At a charge of −1 at least one starting structure didn't settle, or rearranged the whole cell, and is left out. That near the valence-band top, and at so high a charge, (+3/+2) may not lie in the gap at all, given the error of the correction for the cell's size.", "In the study in r²SCAN, the last hole at a charge of +3 is bound hardly more deeply, if at all, than one that traps itself in the perfect crystal, which gains 0.57 eV with its self-interaction avoided. So it may belong or pass to the host, and that charge may not be stable. HSE06 often makes so wide a gap too narrow, by a few tenths of an eV or, in the widest, by over 2 eV, so levels may lie further from one edge or both than is given, and one just inside the true gap may be missed."], "on_the_method": {"known_error": "Only two deep acceptors' levels were checked, which were 0.06 and 0.13 eV deeper than measured."}}, "run_times": {"this_property": ["Our DFT code, r²SCAN single point (14 atoms, 54 k-points): 9 s on 4 vCPUs (Intel Xeon).", "Our DFT code, HSE06 single point with band energies (14 atoms, 36 k-points, bands at 2 k-points): 43 s on 16 vCPUs (Intel Xeon).", "Our DFT code, r²SCAN single point with band energies (14 atoms, 108 k-points, bands at 4 k-points): 16 s on 4 vCPUs (Intel Xeon).", "Our DFT code, r²SCAN DFPT Γ-point phonons, permittivity and Born charges with their ground state (14 atoms, 54 k-points, further k-points of its own for the field's response): 34 s on 16 vCPUs (AMD EPYC).", "pydefect, finite-size charge corrections, 29 runs: 2 to 3 s each on 4 vCPUs, summing to 75 s.", "Its runs, timed or not, include those on the perfect crystal, and the semilocal search for the defect's structures."]}}